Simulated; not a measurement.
{"material": "amorphous Ge₄₁Si₂₅Se₂₉S₅", "nominal_atomic_percent": {"Ge": 41.0, "S": 5.0, "Se": 29.0, "Si": 25.0}, "how_its_cells_were_made": "A learned potential (a NEP) cooled 6 melts of about 100 atoms (starting temperature 1200 K) at 0.7 K/ps, under 0.3 GPa, and another, PET-MAD, annealed them. VASP, in r²SCAN+rVV10 without spin, then relaxed each glass's atoms and volume at 0 K. The melts were cooled under a load, which was chosen to bring six trial glasses near their measured densities. So fast a quench leaves more disorder than a real glass has, and the composition may really crystallise or unmix.", "cells": 6, "density": {"method": "The volume that VASP's r²SCAN+rVV10 gave after the learned potential's quench.", "known_error": "It was about 4% under the measured density in 32 chalcogenide glasses and films.", "g_per_cm3": 4.13}, "thermal_conductivity": {"method": "Calculated by the harmonic theory of Allen and Feldman, in r²SCAN+rVV10 without spin, by our plane-wave PAW DFT code. That relaxed each cell's atoms again at its volume, to 0.003 eV/Å, and found its force constants by perturbation theory, at 300 eV and Γ. They were interpolated to 4×4×4 wavevectors, with the long-ranged forces of the Born charges. Those forces are left out in cells 3, 5 and 6, where the filled and empty levels at that k-point, which may be a defect's, lie within 0.5 eV, and the levels there are smeared by 0.05 eV. A mode's diffusivity sums its couplings to the others by the heat flux, and we gave that sum's delta function a Gaussian's standard deviation of 0.57 to 0.6 meV, which is four spacings of the lower half of the modes. The modes have Bose–Einstein statistics, and the structure is frozen at every temperature. Anharmonicity, the long free paths of sound waves, any electrons' heat and a film's interfaces are left out.", "known_error": "It usually reads low, and it failed its check on changes. For about 35 chalcogenide glasses and films at room temperature, it gave a median of about 0.75 of the measured value, and 0.6 to 1.15 for eight in ten. Most bulk selenides read about 0.7, as did Ge₂Sb₂Te₅, the best-measured film, while one laboratory's films and two Te-rich glasses mostly read high. It followed the changes among bulk Ge–Ga–Se glasses, but among like tellurides it did worse than assuming none. Other temperatures are unchecked, and many such glasses soften or crystallise below 600 K.", "numerical_tests": "In tests on about ten chalcogenide cells, another k-point moved the value at 300 K by up to 4%, and the recommended 500 eV by about 1% at most. Leaving out the Born charges' forces lowered it by 2 to 6%. VASP's force constants, with our own sum, gave 7% more in one cell. Twice the atoms moved GeSe₂'s by −1 ± 3%.", "at_300_k_w_per_m_k": 0.244, "its_standard_error_over_the_cells": 0.005, "by_cell_at_300_k_w_per_m_k": {"1": 0.239, "2": 0.224, "3": 0.248, "4": 0.257, "5": 0.258, "6": 0.24}, "thermal_diffusivity_at_300_k_mm2_per_s": 0.161, "by_temperature_w_per_m_k": {"100 K": 0.205, "150 K": 0.226, "200 K": 0.236, "250 K": 0.241, "300 K": 0.244, "400 K": 0.247, "500 K": 0.249, "600 K": 0.249}}, "minimum_thermal_conductivity": {"method": "Cahill and Pohl's formula, for comparison, with the speeds of sound from Voigt's averages of VASP's r²SCAN+rVV10 elastic constants. For those a learned potential proposed how the ions follow a strain.", "known_error": "It reads high. For about 35 chalcogenides, the value at 300 K was a median 1.3 times the measured one, and 1.1 to 2.1 for eight in ten. Such cells' Young's moduli average about 14% under the measured ones, so the speeds are probably a little low.", "longitudinal_and_transverse_speeds_km_per_s": [3.88, 2.22], "at_300_k_w_per_m_k": 0.52, "at_high_temperature_w_per_m_k": 0.55}, "thermodynamics": {"method": "Our harmonic sums over the same r²SCAN+rVV10 modes of our DFT code, at constant volume.", "known_error": "They weren't checked against measurements. They leave out anharmonicity, expansion, the glass transition and the configurational entropy.", "heat_capacity_j_per_g_k": {"100 K": 0.23, "150 K": 0.293, "200 K": 0.331, "250 K": 0.353, "300 K": 0.367, "400 K": 0.383, "500 K": 0.391, "600 K": 0.396}, "vibrational_entropy_at_300_k_j_per_k_and_mole_of_atoms": 32.7, "zero_point_energy_mev_per_atom": 37.9}, "vibrations": {"method": "Our sums over the same harmonic r²SCAN+rVV10 modes and Allen–Feldman diffusivities of our DFT code, with the cells pooled. A participation ratio is 1 where all atoms share a mode's energy equally.", "known_error": "They weren't checked against measurements. In four cells of various glasses, VASP's wavenumbers agreed within about 5 cm⁻¹ (root mean square). So small a cell describes the lowest band poorly, and overstates a localised mode's participation ratio.", "columns": ["per cent of the modes", "their mean diffusivity in mm²/s", "per cent of the conductivity at 300 K", "their mean participation ratio at Γ", "per cent of the infrared intensity at Γ, by the Born charges of cells 1, 2 and 4"], "by_wavenumber_per_cm": {"0 to 50": [6.1, 0.527, 22.1, 0.27, 1.5], "50 to 100": [21.8, 0.274, 40.8, 0.42, 5.6], "100 to 150": [16.5, 0.173, 19.1, 0.41, 7.6], "150 to 200": [11.4, 0.122, 9.0, 0.32, 9.8], "200 to 250": [12.0, 0.068, 5.1, 0.24, 10.3], "250 to 300": [9.9, 0.033, 2.0, 0.16, 10.5], "300 to 350": [3.4, 0.012, 0.2, 0.06, 5.7], "350 to 400": [7.4, 0.023, 0.9, 0.07, 18.7], "400 to 450": [6.1, 0.018, 0.5, 0.06, 12.5], "450 to 500": [3.6, 0.009, 0.1, 0.05, 12.0], "500 to 550": [1.7, 0.004, 0.0, 0.04, 5.1], "550 to 600": [0.1, 0.002, 0.0, 0.03, 0.7]}}, "dielectric_response": {"method": "Perturbation theory in r²SCAN+rVV10 by our DFT code, on one shifted k-point, with the ions' part from the harmonic modes at Γ. One soft mode can dominate that part in a cell, so these are medians over cells 1, 2 and 4.", "known_error": "These weren't checked against measurements, and defect levels in a quenched cell's gap can inflate them. In 99 chalcogenide cells the electronic constant was a median 6% above that of a method in VASP, and the static one 9%. In cells 1, 2 and 4, the program warned that the k-points may be too few for this response.", "electronic_dielectric_constant": 12.3, "static_dielectric_constant": 17.8, "mean_born_charges_e": {"Ge": 0.74, "S": -1.95, "Se": -1.83, "Si": 1.26}}, "run_times": ["r²SCAN+rVV10 relaxation, perturbation theory with a field and Allen–Feldman sums in our DFT code, 3 runs (100 atoms): 687 to 914 s each on 16 vCPUs (AMD EPYC).", "r²SCAN+rVV10 relaxation, perturbation theory and Allen–Feldman sums in our DFT code, 3 runs (100 atoms): 553 to 787 s each on 16 vCPUs (AMD EPYC)."]}